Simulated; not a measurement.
{"material": "amorphous Al₅₇B₃₅Si₈ oxide", "family": "silicate glasses and oxynitrides", "design": {"base": "Al", "second": "Si", "second_percent": 8, "third": "B", "third_percent": 35, "fourth": null, "fourth_percent": 0, "nitrogen": 0}, "nominal_atomic_percent": {"Al": 22.44, "B": 13.78, "O": 60.63, "Si": 3.15}, "method": "One cell of this glass, which learned potentials quenched from the melt and DFT then relaxed. One cell's values scatter about the glass's. Springs kept the hot anions from pairing. So fast a quench leaves more disorder than a real glass has, and the composition may really crystallise or unmix. VASP then calculated the cells in r²SCAN+rVV10 at one k-point, without spin. A cell counts as relaxed if no force is over 0.15 eV/Å. A learned potential proposes how the ions follow a strain or a field, and directions in which it slides are pinned. That can leave one cell's modulus a fifth too high. The moduli are Voigt's averages, an upper bound. Neighbours are counted within 1.32 times the cation's usual distance to its three nearest anions, and their means are over the cations. The mean bond length averages each kind of bond's median. The formation energy is from the elements' crystals and molecules, whose runs had their own cutoff and k-meshes, with no correction. The electrons' responses are plain r²SCAN's. The spectrum is of independent electrons on a finer mesh, with the empty bands raised by HSE06's shift. Tauc's line is fitted where α is 30,000 to 200,000 per cm, and no gap is given where it ends well below the cells' lowest transitions. The index is at 633 nm, from ε∞ in a finite field, with that spectrum's dispersion.", "check_against_measurements": {"summary": "Against measurements on dense films and bulk glasses of oxides and oxynitrides, this method's mean error, and its root-mean-square error in a change, were: density 1% low and 5% (45 cases); Young's modulus 18% low and 21% (29 cases); index 1% high and 3% (34 cases); dielectric constant κ 3% low and 37% (76 cases); Tauc gap 13% low and 23% (31 cases, and 1 with no value). Over amorphous materials of all sorts, they were 1% high and 2% for 50 bond lengths, and 1% high and 13% for 53 coordination numbers. No formation energy or thermal conductivity was compared.", "properties": {"density": {"bar": "met", "least_change_taken_as_resolved": "12%"}, "Young's modulus": {"bar": "missed, with an error in a change of 21% (23% among films), against a bar of 11% and 64% for predicting no change", "least_change_taken_as_resolved": "26%"}, "refractive index": {"bar": "missed, with an error in a change of 4.1% among films, against a bar of 3.5% and 19% for predicting no change", "least_change_taken_as_resolved": "7%"}, "dielectric constant κ": {"bar": "missed, with an error in a change of 37% (45% among films), against a bar of 15% and 90% for predicting no change", "least_change_taken_as_resolved": "45%"}, "Tauc gap": {"bar": "missed, with an error in a change of 23%, against a bar of 9% and 39% for predicting no change", "least_change_taken_as_resolved": "26%"}, "mean bond length": {"bar": "missed, with an error in a change of 2.7% among films, against a bar of 2% and 22% for predicting no change", "least_change_taken_as_resolved": "4%"}, "mean coordination number": {"bar": "missed, with an error in a change of 13% (15% among films), against a bar of 10% and 69% for predicting no change", "least_change_taken_as_resolved": "17%"}}}, "atoms_in_the_cell": {"Al": 22, "B": 14, "O": 60, "Si": 3}, "density_g_per_cm3": 2.671, "youngs_modulus_gpa": 80.663, "mean_coordination": 3.923, "mean_bond_length_angstrom": 1.67, "formation_energy_ev_per_atom": -2.913, "static_dielectric_constant": 6.458, "refractive_index": 1.595, "tauc_gap_ev": 6.274, "bulk_modulus_gpa": 66.116, "shear_modulus_gpa": 31.104, "electronic_dielectric_constant": 2.511, "hse06_gap_between_levels_at_gamma_ev": 5.886, "failures": [], "structure_from_the_learned_potential": {"cubic_cell_side_angstrom": 10.38, "positions_angstrom": {"Al": [[0.753, 7.7, 7.329], [7.139, 0.142, 9.935], [7.632, 3.912, 7.657], [5.392, 3.164, 3.665], [1.739, 5.328, 9.548], [9.562, 4.112, 10.042], [6.281, 2.712, 9.819], [6.168, 1.025, 5.135], [8.629, 7.038, 3.018], [2.26, 2.714, 3.789], [3.813, 0.351, 10.235], [6.072, 7.255, 9.695], [1.914, 2.494, 8.701], [4.903, 2.407, 6.996], [2.355, 5.64, 1.813], [3.288, 2.847, 1.155], [2.301, 5.559, 5.124], [8.377, 2.159, 1.83], [4.633, 6.1, 3.123], [7.646, 8.547, 5.002], [2.75, 8.506, 5.814], [5.784, 9.381, 6.902]], "B": [[2.06, 10.316, 7.847], [2.801, 7.991, 10.304], [0.517, 3.679, 1.989], [10.201, 6.871, 9.826], [9.193, 8.716, 0.781], [2.013, 10.362, 4.017], [3.928, 8.657, 8.3], [5.03, 0.67, 2.359], [8.703, 2.311, 5.673], [3.278, 4.448, 7.258], [0.085, 3.918, 5.139], [7.157, 4.649, 2.846], [8.717, 5.71, 5.689], [4.909, 5.0, 0.387]], "O": [[6.034, 3.175, 8.089], [9.704, 3.295, 1.289], [6.264, 9.661, 5.117], [5.495, 1.359, 3.435], [4.019, 1.142, 1.585], [0.635, 6.602, 8.713], [0.897, 10.258, 3.218], [5.38, 5.65, 9.71], [2.705, 9.247, 4.318], [1.345, 1.046, 7.933], [9.517, 8.203, 7.292], [7.308, 8.171, 3.231], [9.785, 2.797, 4.859], [1.733, 7.017, 5.963], [2.836, 5.204, 8.236], [4.151, 8.506, 6.837], [3.633, 4.903, 6.032], [9.188, 9.326, 4.611], [1.465, 3.95, 4.878], [1.633, 9.25, 7.045], [7.564, 9.866, 8.331], [7.18, 3.27, 2.687], [7.575, 1.756, 0.31], [5.314, 0.736, 6.789], [9.976, 8.163, 10.18], [3.291, 10.105, 8.491], [8.179, 9.511, 0.548], [4.315, 5.641, 1.474], [0.749, 4.951, 2.374], [7.07, 8.087, 6.661], [9.909, 5.768, 0.144], [2.912, 5.97, 3.536], [3.275, 3.022, 7.493], [9.587, 8.425, 2.161], [2.137, 6.874, 0.5], [3.023, 7.782, 8.94], [9.99, 5.112, 5.576], [7.97, 3.947, 9.394], [3.196, 9.127, 0.519], [5.695, 9.946, 1.948], [7.822, 1.532, 5.068], [2.429, 1.185, 4.503], [8.929, 0.731, 2.564], [5.947, 4.96, 3.533], [5.508, 0.936, 9.751], [0.694, 3.758, 9.106], [5.051, 3.586, 0.48], [5.278, 8.64, 8.793], [2.818, 1.885, 10.068], [1.406, 2.656, 2.244], [6.189, 7.625, 0.989], [8.665, 2.72, 6.955], [2.455, 4.362, 0.534], [7.682, 7.247, 9.043], [7.814, 5.297, 6.573], [3.734, 3.358, 2.993], [8.084, 5.5, 2.431], [4.854, 7.765, 3.303], [8.555, 6.774, 4.804], [5.444, 2.797, 5.373]], "Si": [[8.075, 8.339, 7.94], [9.718, 9.909, 3.235], [5.955, 8.406, 2.343]]}}, "structure_relaxed_by_dft": {"cubic_cell_side_angstrom": 10.362, "positions_angstrom": {"Al": [[0.757, 7.675, 7.306], [7.121, 0.142, 9.913], [7.592, 3.917, 7.645], [5.382, 3.156, 3.662], [1.73, 5.321, 9.547], [9.526, 4.118, 10.032], [6.267, 2.711, 9.802], [6.16, 1.016, 5.118], [8.64, 7.019, 3.004], [2.26, 2.707, 3.798], [3.796, 0.36, 10.214], [6.067, 7.236, 9.673], [1.897, 2.499, 8.679], [4.889, 2.384, 6.984], [2.338, 5.643, 1.827], [3.273, 2.843, 1.161], [2.32, 5.542, 5.126], [8.357, 2.151, 1.825], [4.631, 6.091, 3.12], [7.652, 8.529, 4.985], [2.75, 8.481, 5.791], [5.774, 9.35, 6.871]], "B": [[2.049, 10.3, 7.827], [2.785, 7.983, 10.29], [0.501, 3.683, 2.005], [10.177, 6.872, 9.804], [9.177, 8.715, 0.771], [2.028, 10.337, 3.997], [3.923, 8.646, 8.287], [5.016, 0.668, 2.35], [8.686, 2.308, 5.658], [3.291, 4.441, 7.258], [0.094, 3.918, 5.146], [7.147, 4.64, 2.837], [8.699, 5.705, 5.69], [4.891, 4.996, 0.382]], "O": [[6.004, 3.171, 8.076], [9.674, 3.296, 1.293], [6.262, 9.633, 5.09], [5.493, 1.356, 3.421], [3.998, 1.142, 1.583], [0.637, 6.59, 8.694], [0.915, 10.244, 3.189], [5.356, 5.643, 9.678], [2.713, 9.211, 4.289], [1.327, 1.046, 7.921], [9.504, 8.174, 7.256], [7.32, 8.161, 3.209], [9.773, 2.8, 4.847], [1.74, 6.994, 5.95], [2.838, 5.175, 8.249], [4.146, 8.488, 6.816], [3.661, 4.911, 6.038], [9.195, 9.308, 4.603], [1.48, 3.941, 4.894], [1.634, 9.227, 7.02], [7.566, 9.851, 8.313], [7.169, 3.257, 2.684], [7.559, 1.748, 0.308], [5.315, 0.72, 6.775], [9.964, 8.172, 10.147], [3.284, 10.091, 8.472], [8.139, 9.485, 0.556], [4.301, 5.638, 1.473], [0.73, 4.961, 2.393], [7.06, 8.064, 6.641], [9.871, 5.774, 0.148], [2.91, 5.964, 3.538], [3.263, 3.005, 7.47], [9.59, 8.413, 2.149], [2.123, 6.866, 0.507], [3.016, 7.768, 8.926], [9.978, 5.106, 5.596], [7.934, 3.941, 9.384], [3.18, 9.126, 0.519], [5.674, 9.92, 1.935], [7.814, 1.519, 5.05], [2.441, 1.175, 4.503], [8.926, 0.728, 2.551], [5.936, 4.947, 3.532], [5.49, 0.932, 9.735], [0.677, 3.757, 9.102], [5.028, 3.578, 0.48], [5.277, 8.621, 8.775], [2.801, 1.891, 10.046], [1.392, 2.658, 2.263], [6.167, 7.593, 0.987], [8.634, 2.735, 6.938], [2.429, 4.357, 0.56], [7.68, 7.232, 9.026], [7.778, 5.295, 6.561], [3.725, 3.348, 2.994], [8.06, 5.499, 2.414], [4.868, 7.751, 3.322], [8.548, 6.759, 4.787], [5.437, 2.783, 5.367]], "Si": [[8.069, 8.323, 7.918], [9.718, 9.891, 3.223], [5.956, 8.387, 2.338]]}}, "run_times": ["melt and quench on the learned potential PET-MAD-S 1.6 (with VASP's single points, to correct its pressure), 6 runs (99 to 102 atoms): 2,684 to 7,540 s each on 4 vCPUs (AMD EPYC, Intel Xeon).", "r²SCAN+rVV10 relaxation in VASP, 6 runs (99 to 102 atoms): 184 to 380 s each on 16 vCPUs (AMD EPYC, Intel Xeon).", "r²SCAN response to a field in VASP, 4 runs (99 atoms): 512 to 1,149 s each on 16 vCPUs (AMD EPYC).", "r²SCAN+rVV10 force constants in VASP, 4 runs (99 atoms): 500 to 594 s each on 16 vCPUs (AMD EPYC).", "r²SCAN+rVV10 elastic constants in VASP, 5 runs (99 to 102 atoms): 568 to 867 s each on 16 vCPUs (AMD EPYC, Intel Xeon).", "HSE06 levels in VASP, 4 runs (99 atoms): 97 to 140 s each on 16 vCPUs (AMD EPYC, Intel Xeon).", "r²SCAN optical spectrum in VASP, 4 runs (99 atoms): 216 to 522 s each on 16 vCPUs (AMD EPYC, Intel Xeon).", "r²SCAN+rVV10 elastic constants in VASP, with no result: 701 s on 16 vCPUs (AMD EPYC)."]}